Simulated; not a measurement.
{"formula": "Nb6C2N", "space_group": "P-3m1", "property": "Bader charges", "method": {"name": "r²SCAN, with Bader's analysis of the density", "program": "our DFT code", "known_error": "In our tests on over 100 crystals, our DFT code's and VASP's mean charges of an element differed by 0.01 e in the median, and by about 0.3 e at most, in perchlorates, where our DFT code's match a calculation with all the electrons."}, "notes": ["Sites are numbered by element in the order of the structure's list, and are given only where an element's atoms differ by 0.05 e or more.", "A Bader charge is not an oxidation state: in a salt it's usually smaller, and in an alloy it also counts how the atoms share the space.", "Our own script averages the atoms' charges, and gives any maximum of the density on a bond between two like atoms of a non-metal or metalloid to those atoms.", "Electrons between the atoms, as in an electride, count as an atom's unless the density has a maximum there."], "values": {"mean_charges_e": {"Nb": 0.93, "C": -1.9, "N": -1.77}, "charges_of_unlike_sites_e": {"N1": -1.72, "N2": -1.8}, "mean_basin_volumes_Å3": {"Nb": 15.3, "C": 11.2, "N": 10.3}}, "structure": {"cell": {"a": 9.357, "c": 4.932}, "sites": [["Nb", "6i", 0.112, 0.888, 0.2508], ["Nb", "6i", 0.2222, 0.7778, 0.7479], ["Nb", "6i", 0.4454, 0.5546, 0.2523], ["C", "6g", 0.3327, 0, 0], ["N", "1a", 0, 0, 0], ["N", "2d", "1/3", "2/3", 0.5026]], "relaxed_in": "r²SCAN", "starting_structure": "a calculated one from the Alexandria database"}, "ground_state": {"method": "r²SCAN", "program": "our DFT code", "energy_above_hull_meV_per_atom": 5, "magnetic_order": "none"}, "run_times": {"this_property": ["Our DFT code, r²SCAN single point with Bader charges (27 atoms, 270 k-points): 30 s on 16 vCPUs (AMD EPYC)."]}}